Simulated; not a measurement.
{"formula": "LaIr2GaP", "space_group": "P4/nmm", "property": "relaxed structure and formation energy", "method": {"name": "r²SCAN", "program": "our DFT code", "known_error": "On compounds other than oxides and halides in our tests, it missed measured formation enthalpies by 0.06 eV per atom and volumes by 1.6% on average. Its competing phases and elements may have used any of our builds. Put on one zero, their energies agreed within 0.13 meV per atom in nine of ten, but about one magnetic run in fifty ended in another state."}, "notes": ["A learned potential took the relaxation's first steps, and DFT finished it. No distortion of lower symmetry was looked for, except any that an order of spins or orbitals brings, so the crystal may be unstable against one.", "The values with spin–orbit coupling rest on a further run, with no atom moved. All the others leave it out. In our tests on six compounds, our DFT code and VASP differed by 0.01 eV per atom on average in the coupling's effect on the formation energy.", "The hull is built from a list of measured and predicted phases of these elements, in the same method. Most of those were relaxed by a learned potential and then loosely by DFT, which in a few left the potential's cell as it was.", "In our tests the cohesive energies of 22 transition metals missed by 0.4 eV per atom on average, and a compound carries its elements' errors in proportion.", "The states at the Fermi level are averaged over about 0.1 eV.", "A label such as Ir1 counts that element's sites, in the structure's order.", "Our list of phases has no other structure of this formula, so none was compared."], "values": {"formation_energy_eV_per_atom": -0.982, "energy_above_hull_meV_per_atom": 23, "cohesive_energy_eV_per_atom": 5.86, "band_gap_eV": 0.0, "states_at_fermi_level_per_eV_per_atom": 0.57, "unenhanced_sommerfeld_coefficient_mJ_per_K2_per_mol_of_atoms": 1.34, "density_g_per_cm3": 11.73, "volume_Å3_per_atom": 17.67, "magnetic_order": "none", "formation_energy_with_spin_orbit_eV_per_atom": -0.972, "band_gap_with_spin_orbit_eV": 0.0, "states_at_fermi_level_with_spin_orbit_per_eV_per_atom": 0.54, "dimensions_of_bonding": 3, "is_polar": false, "nearest_neighbours_Å": {"Ir–P": 2.3, "Ir–Ga": 2.59, "La–Ir": 3.09}, "neighbours": {"La": "8 Ir (4 at 3.09 and 4 at 3.32 Å), 4 P at 3.18 Å and 4 Ga at 3.31 Å [1 more P at 3.94 Å]", "Ir1": "4 P at 2.45 Å, 4 Ir at 2.91 Å and 4 La at 3.32 Å [IrP₄ tetrahedron, angles 107 to 114°]", "Ir2": "1 P at 2.30 Å, 4 Ga at 2.59 Å and 4 La at 3.09 Å", "Ga": "4 Ir at 2.59 Å, 4 Ga at 2.91 Å and 4 La at 3.31 Å [distorted cuboctahedron]", "P": "5 Ir (1 at 2.30 and 4 at 2.45 Å) and 4 La at 3.18 Å"}, "lowest_mixture_of_other_formulas": [{"formula": "LaIrP", "space_group": "P2_13", "share_of_atoms": 0.36, "formation_energy_eV_per_atom": -1.361, "structure_is_from": "Alexandria"}, {"formula": "Ir3Ga5", "space_group": "P-4n2", "share_of_atoms": 0.32, "formation_energy_eV_per_atom": -0.517, "structure_is_from": "the Materials Project"}, {"formula": "LaIr2P", "space_group": "P6_222", "share_of_atoms": 0.32, "formation_energy_eV_per_atom": -1.095, "structure_is_from": "our own calculations"}], "energy_above_that_mixture_meV_per_atom": 23}, "structure": {"origin_choice": 2, "cell": {"a": 4.122, "c": 10.404}, "sites": [["La", "2c", 0.25, 0.25, 0.2507], ["Ir", "2a", 0.75, 0.25, 0], ["Ir", "2c", 0.25, 0.25, 0.6507], ["Ga", "2b", 0.75, 0.25, 0.5], ["P", "2c", 0.25, 0.25, 0.872]], "relaxed_in": "r²SCAN", "before_relaxation": {"source": "a guess, made by putting other elements into another crystal's structure, and relaxing or resizing it with learned potentials", "space_group": "P4/nmm", "origin_choice": 2, "cell": {"a": 4.075, "c": 10.632}, "sites": [["La", "2c", 0.25, 0.25, 0.2513], ["Ir", "2a", 0.75, 0.25, 0], ["Ir", "2c", 0.25, 0.25, 0.6515], ["Ga", "2b", 0.75, 0.25, 0.5], ["P", "2c", 0.25, 0.25, 0.8737]]}}, "notes_on_the_results": {"notes": ["Through its 4 P, La shares edges with 4 La and 4 Ir, and corners with 4 La (La–P–La 133°) and 12 Ir. Through its 4 P, Ir1 shares edges with 4 La and 4 Ir, and corners with 8 La and 8 Ir (Ir–P–Ir 114 to 123°). Through its 1 P, Ir2 shares corners with 4 La and 4 Ir (Ir–P–Ir 123°). That count leaves out Ga.", "The formation energy is relative to double hcp La, fcc Ir, α-Ga and black P (measured enthalpies usually start from red P or else from white P, which lies higher).", "The relaxed crystal is itself among the listed phases, one built by analogy with a form of LaIr₂GaSi.", "No lower state came from starting with parallel spins."]}, "run_times": {"relaxation_and_ground_state": ["The learned potential PET-MAD, first guess at the structure, which DFT may not use (10 atoms): 10 s on 4 vCPUs (Intel Xeon).", "Our DFT code, r²SCAN single point, 5 runs (10 atoms): from 11 s (196 k-points, light settings) to 18 s (196 k-points, spin-polarised, light settings) on 4 vCPUs, summing to 75 s.", "Our DFT code, r²SCAN relaxation (10 atoms, 256 k-points, 7 steps): 15 s on 16 vCPUs (AMD EPYC).", "Our DFT code, r²SCAN single point with band energies (10 atoms, 256 k-points, bands at 126 k-points): 11 s on 16 vCPUs (AMD EPYC).", "Our DFT code, r²SCAN single point with density of states (10 atoms, 147 k-points, 1,176-point k-mesh for the density of states): 19 s on 4 vCPUs (AMD EPYC).", "Our DFT code, r²SCAN+SOC single point with density of states (10 atoms, 147 k-points, 1,176-point k-mesh for the density of states): 29 s on 16 vCPUs (AMD EPYC).", "Together these used 22 vCPU-minutes."]}}